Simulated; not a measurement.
{"formula": "Rb5Tl3O", "space_group": "Cmcm", "property": "Bader charges", "method": {"name": "r²SCAN, with Bader's analysis of the density", "program": "our DFT code", "known_error": "In our tests on over 100 crystals, our DFT code's and VASP's mean charges of an element differed by 0.01 e in the median, and by about 0.3 e at most, in perchlorates, where our DFT code's match a calculation with all the electrons."}, "notes": ["Sites are numbered by element in the order of the structure's list, and are given only where an element's atoms differ by 0.05 e or more.", "A Bader charge is not an oxidation state: in a salt it's usually smaller, and in an alloy it also counts how the atoms share the space.", "Our own script averages the atoms' charges, and gives any maximum of the density on a bond between two like atoms of a non-metal or metalloid to those atoms.", "The values leave out spin–orbit coupling."], "caution": "The crystal's structure or ground state is in some doubt; see the notes after the results.", "values": {"mean_charges_e": {"Rb": 0.71, "Tl": -0.67, "O": -1.51}, "charges_of_unlike_sites_e": {"Rb1": 0.74, "Rb2": 0.7, "Rb3": 0.7, "Rb4": 0.68, "Rb5": 0.71, "Tl1": -0.75, "Tl2": -0.65, "Tl3": -0.63}, "mean_basin_volumes_Å3": {"Rb": 33.5, "Tl": 49.9, "O": 23.6}}, "structure": {"cell": {"a": 8.717, "b": 34.181, "c": 9.144}, "sites": [["Rb", "8f", 0, 0.0514, 0.0351], ["Rb", "8f", 0, 0.1797, 0.0371], ["Rb", "8g", 0.1994, 0.4932, 0.25], ["Rb", "8g", 0.223, 0.7658, 0.25], ["Rb", "8g", 0.2401, 0.3717, 0.25], ["Tl", "8f", 0, 0.3177, 0.564], ["Tl", "8f", 0, 0.4215, 0.5468], ["Tl", "8g", 0.204, 0.626, 0.25], ["O", "4c", 0, 0.8241, 0.25], ["O", "4c", 0, 0.9902, 0.25]], "relaxed_in": "r²SCAN", "starting_structure": "a measured one from the Crystallography Open Database"}, "ground_state": {"method": "r²SCAN", "program": "our DFT code", "energy_above_hull_meV_per_atom": 0, "magnetic_order": "none"}, "notes_on_the_results": {"notes": ["The remaining notes are on the crystal's structure and ground state.", "The ground state's band edges weren't searched for again with spin–orbit coupling, so its gap with that may be too wide.", "In r²SCAN, a gap as narrow as this crystal's is often half the real one, or less."]}, "run_times": {"this_property": ["Our DFT code, r²SCAN single point with Bader charges (36 atoms, 36 k-points): 42 s on 16 vCPUs (AMD EPYC)."]}}